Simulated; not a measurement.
{"formula": "CaMgSi2", "space_group": "Pnma", "property": "band gap", "method": {"name": "HSE06, without phonons or spin–orbit coupling", "program": "dft", "known_error": "In our tests HSE06 closed several narrow gaps, of up to 0.3 eV, and an optical one of 0.75 eV. A zero can also be false where the real crystal has a lower symmetry."}, "structure": {"cell": {"a": 13.898, "b": 4.342, "c": 11.227}, "sites": [["Ca", "4c", 0.0615, 0.25, 0.2369], ["Ca", "4c", 0.3059, 0.25, 0.4721], ["Mg", "4c", 0.0598, 0.25, 0.5569], ["Mg", "4c", 0.3066, 0.25, 0.1762], ["Si", "4c", 0.0345, 0.25, 0.9752], ["Si", "4c", 0.105, 0.25, 0.7871], ["Si", "4c", 0.2799, 0.25, 0.7687], ["Si", "4c", 0.3655, 0.25, 0.9499]], "relaxed_in": "r²SCAN", "starting_structure": "a calculated one from the Alexandria database"}, "values": {"band_gap_eV": 0.0}, "ground_state": {"method": "r²SCAN", "program": "dft", "energy_above_hull_meV_per_atom": 15, "band_gap_eV": 0.0, "magnetic_order": "none"}, "run_times": {"this_property": ["HSE06 single point with band energies (32 atoms, 12 k-points, bands at 9 k-points): 59 s on 32 vCPUs (Intel Xeon)."]}}